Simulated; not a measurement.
{"material": "Sr(001) on C(0001) (graphite structure)", "family": "metal films on covalent crystals", "design": {"metal": "Sr(001)", "substrate": "graphite(0001)"}, "interface": "Sr(001) on C(0001) (graphite structure)", "metal_structure": "fcc", "model": "A clean film on a clean face, at 0 K. It is strained to a common cell with at least six of its atoms to a layer, and never to a smaller one or a multiple of that, even where the two lattices match, so it usually meets the face at many different sites. The work of adhesion is the work to part them, or twice the metal's surface energy if that is less. The contact angle follows from it by the Young–Dupré equation.", "method": "r²SCAN+rVV10 with PAW at 450 eV, in the DFT code. The learned potential PET-MAD searched for the face's reconstruction and the film's placing, and DFT relaxed the lowest that it found, with the ceramic's lower half held and the film's outer layers rigid. There is no dipole correction. The ceramic's surface energy is for a slab 50 Å thick, with four times the layers of the one under the film and all its atoms free, by r²SCAN+rVV10, with its own PAW datasets and a smooth cutoff centred on 450 eV, with a dipole correction and 0.05 eV of smearing. A slab half as thick gives the same within 1%. Each material's crystal, the ceramic's surface energy, the metal's and an insulator's band edges were calculated once beforehand, and aren't among this design's timed runs. The crystals and edges are from the DFT code, and a surface energy whose method isn't given above is from the DFT code.", "check_against_measurements": {"summary": "This method failed its check. The work of adhesion was compared with published wetting, mostly read at second hand. Nearly all is of liquid drops, whose works were divided by 0.78, the median ratio of the liquids' measured tensions to the calculated surface energies. On 27 pairs, changes were 0.65 J/m² off, where 0.45 was allowed and predicting none gives 0.61, and the values were 0.7 J/m² too high on average, perhaps because the measured faces were oxidised. Changes of metal on one crystal were 0.44 off, against 0.70, and changes of crystal 0.92, against 0.36. The angle was not scored, and the height and the barrier are unchecked. Only six of the listed crystals were compared, and no film of Sb, Bi or a compound.", "properties": {}}, "caution": "Some of these results are doubtful; see the notes after them.", "work_of_adhesion_J_per_m2": 0.77, "work_to_part_J_per_m2": 0.77, "work_to_part_before_sides_relax_J_per_m2": 0.81, "work_to_part_by_PET_MAD_J_per_m2": 0.53, "given_back_as_sides_relax_J_per_m2": {"film": 0.02, "ceramic": 0.02}, "contact_angle_degrees": 34, "metal_surface_energy_J_per_m2": 0.42, "ceramic_surface_energy_mean_of_both_faces_J_per_m2": 0.22, "first_layer_above_highest_ceramic_atom_angstrom": 2.39, "first_layer_to_nearest_ceramic_atom": {"Sr–C": {"least_angstrom": 2.75, "mean_angstrom": 2.82, "film_atoms": 6, "film_atoms_near_the_least": 6, "near_means_within_angstrom": 0.35}}, "in_the_top_angstrom_of_a_cell_of_the_bare_face": "2 C", "area_angstrom2": 109.6, "film_principal_strains": [0.039, -0.0442], "angle_as_laid_between_film_shortest_in_plane_bond_and_face_shortest_repeat_degrees": 4.7, "k_mesh": [6, 1, 1], "structure_relaxed_by_PET_MAD": {"cell_angstrom": [[0.0, 4.252, 0.0], [-25.779, -2.126, 0.0], [0.0, 0.0, 33.994]], "elements": ["C", "C", "C", "C", "C", "C", "C", "C", "C", "C", "C", "C", "C", "C", "C", "C", "C", "C", "C", "C", "C", "C", "C", "C", "C", "C", "C", "C", "C", "C", "C", "C", "C", "C", "C", "C", "C", "C", "C", "C", "C", "C", "C", "C", "C", "C", "C", "C", "C", "C", "C", "C", "C", "C", "C", "C", "C", "C", "C", "C", "C", "C", "C", "C", "C", "C", "C", "C", "C", "C", "C", "C", "C", "C", "C", "C", "C", "C", "C", "C", "C", "C", "C", "C", "C", "C", "C", "C", "C", "C", "C", "C", "C", "C", "C", "C", "C", "C", "C", "C", "C", "C", "C", "C", "C", "C", "C", "C", "C", "C", "C", "C", "C", "C", "C", "C", "C", "C", "C", "C", "C", "C", "C", "C", "C", "C", "C", "C", "C", "C", "C", "C", "C", "C", "C", "C", "C", "C", "C", "C", "C", "C", "C", "C", "C", "C", "C", "C", "C", "C", "C", "C", "C", "C", "C", "C", "C", "C", "C", "C", "C", "C", "C", "C", "C", "C", "C", "C", "Sr", "Sr", "Sr", "Sr", "Sr", "Sr", "Sr", "Sr", "Sr", "Sr", "Sr", "Sr", "Sr", "Sr", "Sr", "Sr", "Sr", "Sr", "Sr", "Sr", "Sr", "Sr", "Sr", "Sr"], "positions_angstrom": [[-24.588, -0.017, 5.5], [-22.133, -0.017, 5.5], [-23.36, 2.109, 5.5], [-19.678, -0.017, 5.5], [-20.905, 2.109, 5.5], [-17.222, -0.017, 5.5], [-18.45, 2.109, 5.5], [-14.767, -0.017, 5.5], [-15.995, 2.109, 5.5], [-12.312, -0.017, 5.5], [-13.54, 2.109, 5.5], [-9.857, -0.017, 5.5], [-11.085, 2.109, 5.5], [-7.402, -0.017, 5.5], [-8.63, 2.109, 5.5], [-4.947, -0.017, 5.5], [-6.174, 2.109, 5.5], [-2.492, -0.017, 5.5], [-3.719, 2.109, 5.5], [-0.037, 4.235, 5.5], [-1.264, 2.109, 5.5], [-23.36, 0.692, 5.5], [-20.905, 0.692, 5.5], [-22.133, -1.434, 5.5], [-18.45, 0.692, 5.5], [-19.678, -1.434, 5.5], [-15.995, 0.692, 5.5], [-17.222, 2.818, 5.5], [-13.54, 0.692, 5.5], [-14.767, 2.818, 5.5], [-11.085, 0.692, 5.5], [-12.312, 2.818, 5.5], [-8.63, 0.692, 5.5], [-9.857, 2.818, 5.5], [-6.174, 0.692, 5.5], [-7.402, 2.818, 5.5], [-3.719, 0.692, 5.5], [-4.947, 2.818, 5.5], [-1.264, 0.692, 5.5], [-2.492, 2.818, 5.5], [-24.588, -1.434, 5.5], [-0.037, 2.818, 5.5], [-24.551, 0.0, 9.065], [-22.096, 0.0, 9.065], [-23.323, 2.126, 9.065], [-19.641, -0.0, 9.065], [-20.868, 2.126, 9.065], [-17.186, 0.0, 9.065], [-18.413, 2.126, 9.065], [-14.731, -0.0, 9.065], [-15.958, 2.126, 9.065], [-12.276, 0.0, 9.065], [-13.503, 2.126, 9.065], [-9.82, -0.0, 9.065], [-11.048, 2.126, 9.065], [-7.365, -0.0, 9.065], [-8.593, 2.126, 9.065], [-4.91, -0.0, 9.065], [-6.138, 2.126, 9.065], [-2.455, -0.0, 9.065], [-3.683, 2.126, 9.065], [0.0, 0.0, 9.065], [-1.228, 2.126, 9.065], [-24.551, 1.418, 9.065], [-22.096, 1.418, 9.065], [-23.323, -0.709, 9.065], [-19.641, 1.418, 9.065], [-20.868, -0.709, 9.065], [-17.186, 1.418, 9.065], [-18.413, -0.709, 9.065], [-14.731, 1.418, 9.065], [-15.958, -0.709, 9.065], [-12.276, 1.418, 9.065], [-13.503, -0.709, 9.065], [-9.82, 1.418, 9.065], [-11.048, -0.709, 9.065], [-7.365, 1.418, 9.065], [-8.593, -0.709, 9.065], [-4.91, 1.418, 9.065], [-6.138, 3.544, 9.065], [-2.455, 1.418, 9.065], [-3.683, 3.544, 9.065], [0.0, 1.418, 9.065], [-1.228, 3.544, 9.065], [-24.548, 0.001, 13.107], [-22.094, 0.001, 13.107], [-23.321, 2.127, 13.11], [-19.638, 0.001, 13.092], [-20.866, 2.127, 13.099], [-17.183, 0.001, 13.077], [-18.411, 2.127, 13.084], [-14.728, 0.001, 13.071], [-15.956, 2.127, 13.071], [-12.273, 0.001, 13.077], [-13.501, 2.127, 13.073], [-9.818, 0.001, 13.077], [-11.046, 2.127, 13.079], [-7.363, 0.001, 13.07], [-8.59, 2.127, 13.075], [-4.908, 0.001, 13.067], [-6.135, 2.127, 13.068], [-2.452, 0.001, 13.081], [-3.68, 2.127, 13.073], [0.002, 0.001, 13.098], [-1.225, 2.127, 13.09], [-23.321, 0.71, 13.11], [-20.866, 0.71, 13.099], [-22.093, -1.417, 13.106], [-18.411, 0.71, 13.084], [-19.638, -1.417, 13.091], [-15.956, 0.71, 13.072], [-17.183, -1.417, 13.076], [-13.501, 0.709, 13.073], [-14.728, 2.836, 13.07], [-11.045, 0.709, 13.079], [-12.273, 2.836, 13.076], [-8.59, 0.709, 13.074], [-9.818, 2.836, 13.078], [-6.135, 0.709, 13.065], [-7.363, 2.836, 13.069], [-3.68, 0.709, 13.072], [-4.908, 2.836, 13.067], [-1.225, 0.71, 13.088], [-2.452, 2.836, 13.081], [-24.548, -1.417, 13.105], [0.002, 2.836, 13.098], [-24.494, -0.005, 16.718], [-22.033, 0.0, 16.706], [-23.263, 2.125, 16.759], [-19.577, 0.007, 16.62], [-20.803, 2.124, 16.603], [-17.123, 0.007, 16.521], [-18.351, 2.129, 16.578], [-14.67, 0.009, 16.531], [-15.891, 2.129, 16.502], [-12.217, 0.004, 16.536], [-13.447, 2.128, 16.528], [-9.757, -0.002, 16.559], [-10.989, 2.128, 16.58], [-7.3, -0.01, 16.491], [-8.529, 2.117, 16.552], [-4.856, -0.011, 16.472], [-6.077, 2.123, 16.516], [-2.396, -0.01, 16.556], [-3.624, 2.116, 16.531], [-25.722, -2.136, 16.588], [-1.172, 2.122, 16.614], [-24.492, 1.414, 16.705], [-22.032, 1.419, 16.721], [-23.263, -0.71, 16.755], [-19.576, 1.419, 16.622], [-20.804, -0.702, 16.591], [-17.122, 1.424, 16.546], [-18.351, -0.701, 16.566], [-14.67, 1.419, 16.535], [-15.891, -0.7, 16.488], [-12.218, 1.423, 16.567], [-13.447, -0.701, 16.511], [-9.757, 1.413, 16.573], [-10.991, -0.709, 16.564], [-7.3, 1.413, 16.508], [-8.53, -0.716, 16.523], [-4.855, 1.413, 16.485], [-6.077, 3.533, 16.512], [-2.396, 1.411, 16.565], [-3.623, 3.534, 16.51], [-25.723, -0.709, 16.6], [-1.171, 3.534, 16.613], [-38.105, 0.896, 19.1], [-34.201, 2.643, 19.083], [-29.619, 2.683, 19.065], [-25.258, 2.733, 19.231], [-21.265, 2.923, 19.234], [-42.7, 0.859, 19.077], [-40.449, -0.959, 22.264], [-36.158, -0.41, 22.407], [-31.866, 0.238, 22.252], [-27.563, 0.441, 22.323], [-23.265, 0.692, 22.418], [-18.969, 0.949, 22.327], [-38.303, 1.576, 25.461], [-34.006, 1.93, 25.461], [-29.71, 2.284, 25.461], [-25.414, 2.639, 25.461], [-21.117, 2.993, 25.461], [-42.599, 1.221, 25.461], [-40.451, -0.728, 28.494], [-36.155, -0.373, 28.494], [-31.858, -0.019, 28.494], [-27.562, 0.335, 28.494], [-23.265, 0.69, 28.494], [-18.969, 1.044, 28.494]]}, "structure_relaxed_by_DFT": {"cell_angstrom": [[0.0, 4.252, 0.0], [-25.779, -2.126, 0.0], [0.0, 0.0, 33.994]], "elements": ["C", "C", "C", "C", "C", "C", "C", "C", "C", "C", "C", "C", "C", "C", "C", "C", "C", "C", "C", "C", "C", "C", "C", "C", "C", "C", "C", "C", "C", "C", "C", "C", "C", "C", "C", "C", "C", "C", "C", "C", "C", "C", "C", "C", "C", "C", "C", "C", "C", "C", "C", "C", "C", "C", "C", "C", "C", "C", "C", "C", "C", "C", "C", "C", "C", "C", "C", "C", "C", "C", "C", "C", "C", "C", "C", "C", "C", "C", "C", "C", "C", "C", "C", "C", "C", "C", "C", "C", "C", "C", "C", "C", "C", "C", "C", "C", "C", "C", "C", "C", "C", "C", "C", "C", "C", "C", "C", "C", "C", "C", "C", "C", "C", "C", "C", "C", "C", "C", "C", "C", "C", "C", "C", "C", "C", "C", "C", "C", "C", "C", "C", "C", "C", "C", "C", "C", "C", "C", "C", "C", "C", "C", "C", "C", "C", "C", "C", "C", "C", "C", "C", "C", "C", "C", "C", "C", "C", "C", "C", "C", "C", "C", "C", "C", "C", "C", "C", "C", "Sr", "Sr", "Sr", "Sr", "Sr", "Sr", "Sr", "Sr", "Sr", "Sr", "Sr", "Sr", "Sr", "Sr", "Sr", "Sr", "Sr", "Sr", "Sr", "Sr", "Sr", "Sr", "Sr", "Sr"], "positions_angstrom": [[-24.588, -0.017, 5.5], [-22.133, -0.017, 5.5], [-23.36, 2.109, 5.5], [-19.678, -0.017, 5.5], [-20.905, 2.109, 5.5], [-17.222, -0.017, 5.5], [-18.45, 2.109, 5.5], [-14.767, -0.017, 5.5], [-15.995, 2.109, 5.5], [-12.312, -0.017, 5.5], [-13.54, 2.109, 5.5], [-9.857, -0.017, 5.5], [-11.085, 2.109, 5.5], [-7.402, -0.017, 5.5], [-8.63, 2.109, 5.5], [-4.947, -0.017, 5.5], [-6.174, 2.109, 5.5], [-2.492, -0.017, 5.5], [-3.719, 2.109, 5.5], [-0.037, 4.235, 5.5], [-1.264, 2.109, 5.5], [-23.36, 0.692, 5.5], [-20.905, 0.692, 5.5], [-22.133, -1.434, 5.5], [-18.45, 0.692, 5.5], [-19.678, -1.434, 5.5], [-15.995, 0.692, 5.5], [-17.222, 2.818, 5.5], [-13.54, 0.692, 5.5], [-14.767, 2.818, 5.5], [-11.085, 0.692, 5.5], [-12.312, 2.818, 5.5], [-8.63, 0.692, 5.5], [-9.857, 2.818, 5.5], [-6.174, 0.692, 5.5], [-7.402, 2.818, 5.5], [-3.719, 0.692, 5.5], [-4.947, 2.818, 5.5], [-1.264, 0.692, 5.5], [-2.492, 2.818, 5.5], [-24.588, -1.434, 5.5], [-0.037, 2.818, 5.5], [-24.551, 0.0, 9.065], [-22.096, 0.0, 9.065], [-23.323, 2.126, 9.065], [-19.641, 0.0, 9.065], [-20.868, 2.126, 9.065], [-17.186, 0.0, 9.065], [-18.413, 2.126, 9.065], [-14.731, 0.0, 9.065], [-15.958, 2.126, 9.065], [-12.276, 0.0, 9.065], [-13.503, 2.126, 9.065], [-9.82, 0.0, 9.065], [-11.048, 2.126, 9.065], [-7.365, 0.0, 9.065], [-8.593, 2.126, 9.065], [-4.91, 0.0, 9.065], [-6.138, 2.126, 9.065], [-2.455, 0.0, 9.065], [-3.683, 2.126, 9.065], [0.0, 0.0, 9.065], [-1.228, 2.126, 9.065], [-24.551, 1.418, 9.065], [-22.096, 1.418, 9.065], [-23.323, -0.709, 9.065], [-19.641, 1.418, 9.065], [-20.868, -0.709, 9.065], [-17.186, 1.418, 9.065], [-18.413, -0.709, 9.065], [-14.731, 1.418, 9.065], [-15.958, -0.709, 9.065], [-12.276, 1.418, 9.065], [-13.503, -0.709, 9.065], [-9.82, 1.418, 9.065], [-11.048, -0.709, 9.065], [-7.365, 1.418, 9.065], [-8.593, -0.709, 9.065], [-4.91, 1.418, 9.065], [-6.138, 3.544, 9.065], [-2.455, 1.418, 9.065], [-3.683, 3.544, 9.065], [0.0, 1.418, 9.065], [-1.228, 3.544, 9.065], [-24.616, -0.015, 12.6], [-22.16, -0.015, 12.604], [-23.388, 2.111, 12.616], [-19.706, -0.014, 12.523], [-20.933, 2.112, 12.568], [-17.251, -0.014, 12.429], [-18.479, 2.112, 12.473], [-14.796, -0.014, 12.376], [-16.024, 2.113, 12.396], [-12.34, -0.013, 12.365], [-13.568, 2.113, 12.366], [-9.884, -0.013, 12.365], [-11.112, 2.113, 12.366], [-7.428, -0.013, 12.362], [-8.656, 2.113, 12.363], [-4.972, -0.014, 12.387], [-6.2, 2.113, 12.37], [-2.518, -0.014, 12.464], [-3.745, 2.112, 12.42], [-0.064, -0.015, 12.561], [-1.291, 2.112, 12.514], [-23.388, 0.694, 12.618], [-20.933, 0.694, 12.57], [-22.16, -1.432, 12.605], [-18.479, 0.695, 12.474], [-19.706, -1.432, 12.523], [-16.024, 0.695, 12.396], [-17.252, -1.431, 12.428], [-13.568, 0.695, 12.366], [-14.796, 2.821, 12.375], [-11.112, 0.695, 12.366], [-12.34, 2.822, 12.364], [-8.656, 0.695, 12.362], [-9.884, 2.822, 12.366], [-6.2, 0.695, 12.368], [-7.428, 2.822, 12.362], [-3.745, 0.695, 12.419], [-4.972, 2.821, 12.388], [-1.291, 0.694, 12.514], [-2.518, 2.821, 12.464], [-24.616, -1.432, 12.6], [-0.064, 2.82, 12.563], [-24.517, -0.1, 15.97], [-22.056, -0.095, 15.962], [-23.286, 2.029, 16.007], [-19.602, -0.091, 15.862], [-20.828, 2.03, 15.868], [-17.148, -0.091, 15.768], [-18.376, 2.034, 15.814], [-14.694, -0.088, 15.734], [-15.918, 2.035, 15.724], [-12.239, -0.094, 15.726], [-13.469, 2.034, 15.719], [-9.781, -0.097, 15.758], [-11.011, 2.031, 15.767], [-7.324, -0.104, 15.698], [-8.554, 2.023, 15.753], [-4.875, -0.106, 15.719], [-6.1, 2.023, 15.732], [-2.418, -0.105, 15.804], [-3.646, 2.02, 15.781], [-25.743, -2.231, 15.853], [-1.192, 2.024, 15.858], [-24.518, 1.316, 15.96], [-22.056, 1.322, 15.974], [-23.288, -0.807, 16.006], [-19.602, 1.324, 15.864], [-20.83, -0.8, 15.854], [-17.148, 1.328, 15.784], [-18.377, -0.8, 15.809], [-14.695, 1.327, 15.732], [-15.92, -0.798, 15.716], [-12.24, 1.326, 15.756], [-13.47, -0.799, 15.702], [-9.783, 1.318, 15.766], [-11.014, -0.806, 15.757], [-7.326, 1.316, 15.714], [-8.555, -0.809, 15.727], [-4.876, 1.314, 15.725], [-6.101, 3.438, 15.733], [-2.419, 1.313, 15.808], [-3.647, 3.439, 15.769], [-25.745, -0.808, 15.862], [-1.193, 3.439, 15.857], [-38.216, 0.961, 18.33], [-34.107, 2.446, 18.321], [-29.636, 2.598, 18.344], [-25.283, 2.633, 18.51], [-21.234, 2.905, 18.52], [-42.68, 0.778, 18.345], [-40.426, -1.092, 21.437], [-36.156, -0.428, 21.558], [-31.882, 0.252, 21.429], [-27.556, 0.366, 21.525], [-23.262, 0.65, 21.615], [-18.968, 0.92, 21.529], [-38.297, 1.538, 24.619], [-34.0, 1.893, 24.619], [-29.704, 2.247, 24.619], [-25.407, 2.602, 24.619], [-21.111, 2.956, 24.619], [-42.593, 1.184, 24.619], [-40.445, -0.765, 27.652], [-36.148, -0.41, 27.652], [-31.852, -0.056, 27.652], [-27.556, 0.298, 27.652], [-23.259, 0.652, 27.652], [-18.963, 1.007, 27.652]]}, "notes_on_the_results": {"warnings": ["The ceramic itself would cleave for less than the work of adhesion, at 0.43 J/m².", "The film lies on a thinner slab than the surface energy is for, and wasn't tried on a thicker one.", "PET-MAD has no long-range dispersion, and widens the gaps between this crystal's layers. The lowest is held 6% too wide. DFT may have stopped before the upper ones closed, so a rise of the whole top layer isn't the film's doing, and the work to part may be a little low."]}, "run_times": ["search of a film's placings with PET-MAD (192 atoms): 294 s on 16 vCPUs (AMD EPYC).", "r²SCAN+rVV10 relaxation of a slab, 5 runs (24 to 192 atoms): 53 to 1,109 s each on 16 vCPUs (AMD EPYC, Intel Xeon)."]}